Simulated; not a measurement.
{"capacitor": "A film of polar (Pca2₁) Hf₀.₅Zr₀.₅O₂ (001), 4 cation planes thick, at the polar bulk's lattice, between O-ended RuO₂(100) electrodes", "model": "It's a periodic stack at 0 K, which starts as one domain with abrupt, coherent interfaces, though the search may move their outermost anions. One slab of the electrode joins the film's top to the next image's bottom, which shorts the capacitor. The cell's area is 79.2 Å², each plane has 6 of the film's cations, and the electrodes are strained onto it. The alloy is one ordered arrangement, with the same composition in every layer, so its gap can differ from a random alloy's. Unless a change is named, the film starts stoichiometric, with each face ending in half of a plane of O, one for each outermost cation. Polarisation is counted from the cubic fluorite's, with every O kept between its two planes of cations.", "method": "Plane-wave PAW DFT in VASP 6.6.1 at 520 eV, with 2 irreducible k-points, Gaussian smearing of 0.15 eV and no spin. For each face the learned potential PET-MAD proposed structures, from a basin-hopping search of the registry and the outermost atoms' places, at one orientation of the electrode. Where it found several low ones, they were ranked by three DFT steps each, in a film of 6 cation planes whose middle was held as in the bulk. The whole stack's atoms and its third cell vector were then relaxed in r²SCAN+rVV10, with PET-MAD proposing the steps. Every other method is a single point on that structure. A barrier is the distance from the Fermi level to the film's band edge, extrapolated to its outermost cations along the straight line of the electrostatic potential at its middle's atoms, whose slope is the field. In a polar (001) fluorite that line is fitted with a tail from each face, which falls to 31% a plane, so its field is the one that the middle would have without the faces' distortions. r²SCAN+rVV10's edges are those of a crystal that repeats the film's middle, on a Γ-centred mesh and without spin–orbit coupling. Each other method's edges are those, moved by its difference from r²SCAN+rVV10 in the bulk. r²SCAN+rVV10, PBEsol, LDA and RPBE, whose gaps are too small, are each self-consistent in the whole stack. The values with HSE06's edges keep r²SCAN+rVV10's potential and Fermi level in the stack. The polarisation is the Berry phase of the crystal that repeats the middle, and the displacement field adds the electrons' response to the film's field, by PBEsol's optical permittivity. A layer's offset is null where it lacks a fifth or more of the bulk's anions. A contact is a pair within 1.2 times the sum of its covalent radii, and isn't a bond where anions lie between two metals.", "known_errors": "These ideal interfaces miss our marks against measured ones, which are rough, oxidised and full of defects. Our 52 barriers with HSE06's edges are a mean of 0.6 eV (28%) off, counting three that we couldn't calculate as wholly wrong, and their changes between electrodes 0.47 eV (94%), with 71% of signs right. In GaN the Fermi level always came out too near the valence band, by up to 1.2 eV. In our own tests, HSE06 in the whole stack differed from its edges alone by a mean of 0.15 eV, and by up to 0.7 (25%). An electrode twice as thick moved two stacks' barriers by up to 0.07 eV (3%), and Quantum ESPRESSO matched VASP's PBEsol barriers to a mean of 0.01 eV (under 1%). The barriers' changes on switching also miss our mark. Eight are a mean of 0.7 eV (130%) from measured ones, which is worse than guessing no change. SrRuO₃'s screening length on BaTiO₃ is 2.1 and 3.4 times two measured ones. An electrode twice as thick moved two stacks' changes by 0.05 eV (14 and 10%). Faces of nearly the same energy can have very different barriers, and the search can miss a lower one. Between HfO₂, Hf₀.₅Zr₀.₅O₂ and ZrO₂ on one electrode, beyond the usual shift between those films, 30% of the barriers differed by over 0.25 eV (14% of their mean), and the worst by 2.5 eV, which can reverse the change on switching. So such a difference may come from the face that was found, and not from the film or electrode.", "numerical_checks": "The relaxation took 14 DFT points, and left a largest force of 0.019 eV/Å. A single point with spin ended with moments of up to 1.39 µB, on Ru, and an energy 1.559 eV a cell lower.", "doubts": ["Some of these results are doubtful; see the notes after them."], "the_film's_bulk": {"lattice": "stress-free", "atoms_in_its_cell": 12, "that_cell's_r²SCAN+rVV10_edges_A": [5.245, 5.035, 5.057], "angles_deg": [90.0, 90.0, 90.0], "gaps_eV": {"r²SCAN+rVV10": 4.59, "PBEsol": 4.03, "LDA": 3.97, "RPBE": 4.14, "TASK": 5.33, "HSE06": 5.75}, "the_polar_phase's_r²SCAN+rVV10_polarisation_across_the_film_uC_per_cm2": 54.7, "its_PBEsol_optical_permittivity": 5.22}, "the_electrodes": {"crystal": "rutile RuO₂", "face": "O-ended RuO₂(100)", "r²SCAN+rVV10_bulk_a_b_c_A": [4.474, 4.474, 3.113], "principal_strains_to_fit_the_film_percent": [-1.3, -4.0], "atomic_planes": 15, "atoms_in_its_first_plane": {"O": 6}}, "polarised_upwards": {"outcome": "Its middle distorted out of its phase, and lies 0.23 Å (rms) from the nearest, the tetragonal one.", "between_the_outermost_cation_planes_A": 7.55, "r²SCAN+rVV10_in_the_middle": {"upward_polarisation_of_its_structure_at_no_field_uC_per_cm2": 5.7, "strain_across_the_film_percent": 1.3}, "r²SCAN+rVV10_cation_planes_from_the_bottom": {"height_A": [0.0, 2.42, 5.11, 7.55], "cations'_offset_above_their_layer's_anions_A": [null, -0.04, 0.1, null], "that_offset_in_the_bulk_A": [0.29, 0.29, 0.29, 0.29], "states_at_the_Fermi_level_per_eV_and_cation": [0.049, 0.0028, 0.0032, 0.058], "nearest_phase_of_each_pair_of_neighbouring_layers": ["distorted", "distorted", "distorted"], "cations'_mean_Bader_charge_e": [2.64, 2.67, 2.67, 2.64]}, "r²SCAN+rVV10_interfaces": {"bottom": {"outermost_cations_to_the_electrode's_first_plane_A": 1.64, "that_plane's_buckling_A": 0.38, "outermost_non-metals'_heights_beyond_those_cations_A": {"O": [1.0, 1.06, 1.08, 1.11, 1.22, 1.4]}, "contacts_from_the_film_to_the_electrode": [{"pair": "O–Ru", "per_nm2": 7.6, "shortest_and_mean_A": [1.85, 1.96]}, {"pair": "Hf–O", "per_nm2": 6.3, "shortest_and_mean_A": [2.07, 2.31]}, {"pair": "Zr–O", "per_nm2": 5.0, "shortest_and_mean_A": [2.11, 2.28]}, {"pair": "Zr–Ru", "per_nm2": 8.8, "shortest_and_mean_A": [2.9, 3.41]}, {"pair": "Hf–Ru", "per_nm2": 6.3, "shortest_and_mean_A": [3.01, 3.17]}], "the_film_is_reconstructed_here": "Its atoms under the outermost cations lie up to 1.2 Å from the bulk's sites.", "Bader_charge_of_the_electrode's_nearer_half_e_per_nm2": -1.3, "outermost_non-metals'_mean_Bader_charges_e": {"O": -1.1}, "search": "PET-MAD relaxed 192 structures, and DFT tried 4. In J/m² over the chosen one they had 0.00, 0.00, 0.01, 0.05 in r²SCAN+rVV10, roughly, and 0.00, 0.00, 0.00, 0.14 on PET-MAD."}, "top": {"outermost_cations_to_the_electrode's_first_plane_A": 1.6, "that_plane's_buckling_A": 0.51, "outermost_non-metals'_heights_beyond_those_cations_A": {"O": [0.91, 0.93, 0.97, 0.99, 1.16, 1.33]}, "contacts_from_the_film_to_the_electrode": [{"pair": "O–Ru", "per_nm2": 7.6, "shortest_and_mean_A": [1.83, 1.98]}, {"pair": "Hf–O", "per_nm2": 5.0, "shortest_and_mean_A": [2.06, 2.14]}, {"pair": "Zr–O", "per_nm2": 6.3, "shortest_and_mean_A": [2.07, 2.31]}, {"pair": "Hf–Ru", "per_nm2": 7.6, "shortest_and_mean_A": [2.7, 3.34]}, {"pair": "Zr–Ru", "per_nm2": 7.6, "shortest_and_mean_A": [2.96, 3.27]}], "the_film_is_reconstructed_here": "Its atoms under the outermost cations lie up to 1.0 Å from the bulk's sites.", "Bader_charge_of_the_electrode's_nearer_half_e_per_nm2": -1.63, "outermost_non-metals'_mean_Bader_charges_e": {"O": -1.12}, "search": "PET-MAD relaxed 192 structures, and DFT tried 4. In J/m² over the chosen one they had 0.00, 0.00, 0.06, 0.03 in r²SCAN+rVV10, roughly, and 0.00, 0.00, 0.05, 0.08 on PET-MAD."}}, "r²SCAN+rVV10_structure": {"formula": "O108Hf12Zr12Ru30", "cell_A": [[5.245, 0.0, 0.0], [0.005, 15.105, 0.0], [-2.231, 1.058, 22.08]], "only_these_atoms_are_printed": "those from 0.7 Å inside the outermost cations' planes to 3.7 Å outside", "atoms_x_y_z_A": "O 2.94 15.10 -3.69; O 4.39 12.63 -3.56; O 1.17 2.36 -3.54; O 0.96 10.07 -3.51; O 2.79 7.51 -3.44; O 4.68 4.95 -3.41; Ru 2.77 13.44 -2.72; Ru 1.37 0.54 -2.70; Ru 4.60 10.90 -2.68; Ru 1.16 8.30 -2.65; Ru 3.06 5.75 -2.60; Ru 4.91 3.13 -2.60; O 2.94 11.71 -1.80; O 4.75 9.11 -1.76; O 5.14 1.30 -1.71; O 1.50 6.56 -1.61; O 1.20 14.02 -1.56; O 3.49 4.05 -1.42; O 2.53 1.32 -1.40; O 0.27 11.56 -1.22; O 0.84 3.73 -1.11; O 3.78 14.08 -1.08; O 4.05 6.51 -1.06; O 1.96 9.12 -1.00; Zr 2.51 2.71 -0.08; Hf 5.24 15.01 -0.04; Hf 5.06 5.06 -0.01; Hf 0.28 9.89 -0.01; Zr 2.55 7.46 0.06; Zr 2.88 12.68 0.08; Hf 4.81 7.58 7.41; Hf 4.85 12.28 7.49; Zr 1.92 5.17 7.50; Zr 2.28 9.97 7.51; Zr 2.15 0.08 7.60; Hf 5.04 2.59 7.82; O 0.12 5.95 8.46; O 3.52 1.25 8.48; O 3.29 8.51 8.52; O 1.25 11.35 8.54; O 1.48 3.53 8.72; O 4.83 13.69 8.88; O 3.86 11.03 8.89; O 0.75 1.03 9.07; O 0.56 8.51 9.07; O 2.26 13.73 9.19; O 2.50 6.01 9.31; O 4.14 3.55 9.41; Ru 4.23 9.32 10.08; Ru 2.42 11.91 10.09; Ru 0.83 6.79 10.14; Ru 0.69 14.38 10.15; Ru 2.53 4.24 10.25; Ru 4.29 1.76 10.27; O 2.61 10.10 10.89; O 4.45 7.57 10.93; O 0.88 12.64 11.01; O 0.93 5.04 11.03; O 4.35 0.01 11.06; O 2.70 2.49 11.07"}}, "notes_on_the_results": {"doubts": ["The film is too thin to have a bulk-like middle, so no barrier or field is given, and its polarisation is rough.", "In this stack, the film didn't keep its starting state throughout. Its middle distorted out of its phase, and lies 0.23 Å (rms) from the nearest, the tetragonal one."]}, "run_times": ["r²SCAN+rVV10 relaxation of the film's bulk crystal in VASP (12 atoms): 974 s on 32 vCPUs (AMD EPYC).", "r²SCAN+rVV10, PBEsol, LDA, RPBE, TASK band edges of the film's bulk crystal in VASP (12 atoms): 110 s on 32 vCPUs (AMD EPYC).", "HSE06 band edges of the film's bulk crystal in VASP (12 atoms): 2,856 s on 32 vCPUs (AMD EPYC).", "r²SCAN+rVV10 Berry phases and PBEsol optical permittivity of the film's bulk crystal in VASP (12 atoms): 1,084 s on 32 vCPUs (AMD EPYC).", "r²SCAN+rVV10 relaxation of an electrode's bulk crystal in VASP (6 atoms): 665 s on 16 vCPUs (AMD EPYC).", "search for an interface's structure with the learned potential PET-MAD, 2 runs (162 atoms): 1,015 to 1,305 s each on 32 vCPUs (AMD EPYC).", "first relaxation of a capacitor with the learned potential PET-MAD, 8 runs (162 to 198 atoms): 17 to 27 s each on 8 vCPUs (AMD EPYC, Intel Xeon).", "r²SCAN+rVV10 relaxation of a capacitor in VASP, with steps from PET-MAD, 9 runs (162 to 198 atoms): 2,362 to 4,064 s each on 32 vCPUs (AMD EPYC, Intel Xeon).", "r²SCAN+rVV10 single point of a capacitor in VASP, with Bader charges by critic2 (162 atoms): 778 s on 32 vCPUs (AMD EPYC).", "PBEsol, LDA, RPBE single points of a capacitor in VASP (162 atoms): 552 s on 32 vCPUs (AMD EPYC).", "PBEsol single point of a capacitor in VASP (162 atoms): 654 s on 32 vCPUs (Intel Xeon).", "r²SCAN+rVV10 single point of a capacitor with spin in VASP (162 atoms): 1,605 s on 32 vCPUs (AMD EPYC).", "TASK single point of a capacitor in VASP (162 atoms): 1,037 s on 32 vCPUs (AMD EPYC).", "r²SCAN+rVV10 band edges and Berry phase of a crystal that repeats the film's middle in VASP (12 atoms): 77 s on 32 vCPUs (AMD EPYC)."]}